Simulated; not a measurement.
{"formula": "Sr3TiTa2O9", "space_group": "C2/m", "property": "orbital make-up of the electronic states", "method": {"name": "r²SCAN+U (U = 1.4 eV on Ti), with Löwdin's projections of the states", "program": "our DFT code", "known_error": "In our tests on eleven compounds of Cr to Ni, VASP's U, which acts on other orbitals than our DFT code's, gave the d states 1 to 9 points more of the valence edge, in one made the lowest empty state another band's, and moved the d states' centre up by up to 0.4 eV and the anion's p down by up to 0.6 in the five where those were compared, while another choice of orbitals often changes a share by 10 to 60% of itself."}, "notes": ["Our DFT code projects the states on free atoms' orbitals, made orthogonal by Löwdin's method, and our own script averages over energy, so counts and shares are approximate.", "A shell's centre is the mean energy of the middle 80% of its filled states, over all its element's atoms, and its marks are the means around their 10% and 90% points. Its count includes its share of the bonds, so a formally empty shell has one too.", "What a shell has below the lowest energy that is counted, as in the 2s bands of N, O and F, is left out, so its count can be short.", "Energies are from the Fermi level, and states are counted down to −12 eV. A shell may have gaps between its marks, so its centre is a mean and needn't be a level. Weight in a distant band can pull a mark far out, and the centre too.", "The U lowers the filled states of the shell that it acts on and raises the empty ones, so these figures depend on its size.", "Densities of states are of both spins, and are converged to about 5%, except beside narrow peaks and in dips. Those at the Fermi level are averaged over about 0.1 eV, so beside a steep edge they take in its tail.", "The rest of the states lies in shells that aren't named, such as most elements' outer s, or in no orbital, as between the atoms. Most metals' empty p shells aren't projected on, so their neighbours' counts and shares take in part of that weight.", "The empty d shell of Sr is projected on for the shares, and not for the counts.", "The d shell of Sr is wide enough to take in part of the neighbours' states, so its weight at the Fermi level can be too high.", "These states are calculated without spin–orbit coupling, which would split Ta 5d.", "The remaining notes are on the crystal's structure and ground state.", "r²SCAN+U can choose the wrong magnetic order, or give one to a crystal that really has none.", "A U can give moments to a compound with one d electron that really has none, as it does the metal SrVO₃, and VO₂, whose ions really pair.", "With a U, an order of the d orbitals can distort a crystal far more than it really does."], "caution": "The crystal's structure or ground state is in some doubt; see the notes after the results.", "values": {"filled_shells": {"Ti 3d": {"electrons_per_atom": 2.3, "centre_eV": -4.06, "lower_mark_eV": -7.8, "upper_mark_eV": -0.4}, "Ta 5d": {"electrons_per_atom": 2.6, "centre_eV": -7.13, "lower_mark_eV": -8.7, "upper_mark_eV": -1.5}, "O 2p": {"electrons_per_atom": 5.1, "centre_eV": -6.28, "lower_mark_eV": -8.3, "upper_mark_eV": -4.7}}, "states_at_the_fermi_level_per_eV_per_atom": 0.14, "mean_states_per_eV_per_atom_in_ranges_from_the_fermi_level": {"−1.5 to 0 eV": 0.089, "−0.3 to 0 eV": 0.12, "0 to 0.3 eV": 0.15, "0 to 1.5 eV": 0.31}, "shares_at_the_fermi_level_percent": {"Ta 5d": 55, "Ti 3d": 29, "O 2p": 9, "Sr 4d": 5, "the rest": 2}, "states_at_the_fermi_level_per_eV_per_atom_of_its_element": {"Sr 4d": 0.033, "Ti 3d": 0.6, "Ta 5d": 0.58, "O 2p": 0.021}}, "structure": {"cell": {"a": 9.803, "b": 5.682, "c": 6.958, "beta": 90.45}, "sites": [["Sr", "2a", 0, 0, 0], ["Sr", "4i", 0.333, 0, 0.3398], ["Ti", "2c", 0, 0, 0.5], ["Ta", "4i", 0.3332, 0, 0.8274], ["O", "2b", 0, 0.5, 0], ["O", "4e", 0.25, 0.25, 0], ["O", "4i", 0.1645, 0, 0.6705], ["O", "8j", 0.0872, 0.2531, 0.3308]], "relaxed_in": "r²SCAN+U (U = 1.4 eV on Ti)", "starting_structure": "a calculated one from the Alexandria database"}, "ground_state": {"method": "r²SCAN+U", "program": "our DFT code", "energy_above_hull_meV_per_atom": 23, "magnetic_order": "antiferromagnetic"}, "notes_on_the_results": {"notes": ["Within 1.5 eV of the Fermi level the density of states, per eV and atom and averaged over about 0.1 eV, is highest (0.43) at +1.35 eV. Unaveraged, it is under 0.002, as in a gap or a very light band, from about −4.14 to −1.19 eV.", "The remaining notes are on the crystal's structure and ground state.", "The crystal's structure is within 0.1 Å of space group P-3m1.", "The crystal's relaxation began in space group P-3m1 with 15 atoms in the primitive cell, and didn't keep that symmetry.", "The electrons with a U may settle in several states, and this is the lowest that a search found in this cell.", "The ground state's Fermi level lies about 1.2 eV above a gap of about 2.9 eV, with 4 electrons between them for every 30 atoms.", "The crystal comes out as a metal with its U, which suits insulators: a U favours moments, and an order of charges or orbitals that would open a gap can be missed."]}, "run_times": {"this_property": ["Our DFT code, r²SCAN+U single point with density of states, 2 runs (30 atoms, 140 k-points, 840-point k-mesh for the density of states, spin-polarised): 7.1 to 7.7 min each on 16 vCPUs (AMD EPYC).", "Of these, the runs added for the analysis of the shells (methods run: r²SCAN+U) used 2.1 vCPU-hours.", "Of these, the runs added for the analysis of the Fermi level (methods run: r²SCAN+U) used 1.9 vCPU-hours.", "A calculation may also rest on runs that weren't added for it."]}}